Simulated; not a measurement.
{"series": "B in place of the Si on the dangling bonds in a stack of HfO₂/SiO₂ on Si₀.₇₅Ge₀.₂₅(001)", "what_changes": "the site", "about": "These values are gathered from the members' own records, and the series may have further members that aren't given here. A pair of members is compared in the methods that have both. The methods disagree on it if two put it in opposite orders, each by more than any stated margin, and it's otherwise too close to tell if one is within that margin. Signs are counted likewise. A percentage is null where the mean size is within the margin. Agreement between methods doesn't show that they're right.", "quantities": [{"quantity": "the energy that passivation takes up, in eV, with atoms exchanged with their elements and the Fermi level at mid-gap in Si₀.₇₅Ge₀.₂₅", "methods_and_checks": ["Plane-wave PAW DFT, with waves that fade out about a cutoff of 510 eV and end at 561, the one k-point (¼, ¼, ¼) and 0.01 eV of Gaussian smearing. The meta-GGA r²SCAN and the screened hybrid HSE06 each relaxed all the atoms, at a fixed lattice. The learned potential PET-MAD proposed the forms. Each defect is in its lowest held charge, and a group such as OH is whole unless a note says otherwise. A layer's band edges are calculated apart, in the same functional on a k-mesh, and lined up by the potential at its inner atoms. They are the bulk material's, and lack a thin layer's confinement, though a monolayer's are those of the lone sheet. A crystal's have r²SCAN's shift from spin–orbit coupling, which nothing else has, and a glass's lie in the tails of its bands. Against 10 measured activation energies of H₂'s reaction with dangling bonds and of the H's loss, with zero-point terms, HSE06 was 0.35 eV off on average (16% of their size). That missed our marks, but beat predicting no change between like cases. The others' mean misses were: HISS 0.36 eV (17%), r²SCAN 0.39 eV (18%). At the Si and Ge of a channel, its barriers counted from H₂ in the gas were on average 0.33 eV too low (21%), and its energies to free an H atom 0.48 eV too high (18%). Some of the measured barriers count from H₂ dissolved in the oxide, which could move that first error by 0.1 eV (6%) either way. Those are all in Si, SiGe, SiC or SiO₂, and no other material's, passivant's or step's energy was checked. r²SCAN's anharmonic X–H stretches were on average 2.6% from 12 measured ones, some of them on free surfaces. That failed our check, as it did no better between like cases than predicting no change. Against 10 measured levels of dangling bonds at Si and SiC under SiO₂, HSE06 was 0.58 eV off on average (28% of the gap). That failed our check, as it did no better between like cases than predicting no change. On Si its +1/0 levels were on average 0.31 eV too low (28%), and its 0/−1 levels 0.13 eV too high (12%). On SiC those of a C adatom over a second-layer C, which may not be the measured centre, were 2.01 eV too high (62%). Against 46 measured levels of main-group defects in bulk crystals, placed in the middle of such stacks' channels, HSE06 gave a value for 43, and was 0.13 eV off on average (7% of the gap). That missed our marks, but beat predicting no change between like cases. Against 24 measured levels of transition metals placed likewise, HSE06 was 0.18 eV off on average (13% of the gap). That passed our check. Against 9 measured levels in insulators, which are less surely assigned, HSE06 gave a value for 7, and was 0.54 eV off on average (8% of the insulator's calculated gap), mostly too low. That missed our marks, but beat predicting no change between like cases. Against 36 measured valence offsets at insulators, HSE06 was 0.73 eV off on average (36% of their size), mostly too low. That missed our marks, but beat predicting no change between like cases. HSE06's isotropic hyperfine couplings were a median of 22% from 9 measured ones. That missed our marks, but beat predicting no change between like cases. For HfO₂/SiO₂ on Si₀.₇₅Ge₀.₂₅(001), the HSE06 barrier for holes from amorphous HfO₂ into amorphous SiO₂, as a mean over its interfaces, is 0.54 eV (53%) under the median of 2 laboratories' measurements. "], "members": [{"member": "a dangling bond on Si, backed by one Ge, one O and one Si, at H102, 0.6 Å into the Si₀.₇₅Ge₀.₂₅ from interface 1, the upper (001) face of Si₀.₇₅Ge₀.₂₅ under SiO₂", "HSE06": -0.41, "HISS": -0.33, "r²SCAN": -0.32}, {"member": "a dangling bond on Si, backed by two Ge and one O, at H114, 0.4 Å into the Si₀.₇₅Ge₀.₂₅ from interface 4, the lower (001) face of Si₀.₇₅Ge₀.₂₅ under SiO₂", "HSE06": -0.4, "HISS": -0.35, "r²SCAN": -0.33}, {"member": "a dangling bond on Si, backed by two Ge and one Si, at H116, 0.6 Å into the Si₀.₇₅Ge₀.₂₅ from interface 4, the lower (001) face of Si₀.₇₅Ge₀.₂₅ under SiO₂", "HSE06": 0.63, "HISS": 0.71, "r²SCAN": 0.68}, {"member": "a dangling bond on Si, backed by two Si and one Ge, at H104, 0.5 Å into the Si₀.₇₅Ge₀.₂₅ from interface 1, the upper (001) face of Si₀.₇₅Ge₀.₂₅ under SiO₂", "HSE06": 0.74, "HISS": 0.84, "r²SCAN": 0.75}], "agreement": {"margin": 0.05, "all methods": {"on_each_member's_sign": {"agree": 4, "disagree": 0}, "on_each_pair's_order": {"agree": 5, "disagree": 0, "too_close_to_tell": 1}}, "HISS against HSE06": {"on_each_member's_sign": {"agree": 4, "disagree": 0}, "on_each_pair's_order": {"agree": 5, "disagree": 0, "too_close_to_tell": 1}, "mean_difference": 0.0775, "mean_absolute_difference_as_percent_of_the_mean_size": 14.2, "mean_absolute_difference_in_changes_between_members_as_percent_of_their_mean_size": 3.3}, "r²SCAN against HSE06": {"on_each_member's_sign": {"agree": 4, "disagree": 0}, "on_each_pair's_order": {"agree": 5, "disagree": 0, "too_close_to_tell": 1}, "mean_difference": 0.055, "mean_absolute_difference_as_percent_of_the_mean_size": 10.1, "mean_absolute_difference_in_changes_between_members_as_percent_of_their_mean_size": 5.8}}}, {"quantity": "the level 0/−1 with the passivant, in eV over the valence edge of Si₀.₇₅Ge₀.₂₅", "methods_and_checks": ["Plane-wave PAW DFT, with waves that fade out about a cutoff of 510 eV and end at 561, the one k-point (¼, ¼, ¼) and 0.01 eV of Gaussian smearing. The meta-GGA r²SCAN and the screened hybrid HSE06 each relaxed all the atoms, at a fixed lattice. The learned potential PET-MAD proposed the forms. Each defect is in its lowest held charge, and a group such as OH is whole unless a note says otherwise. A layer's band edges are calculated apart, in the same functional on a k-mesh, and lined up by the potential at its inner atoms. They are the bulk material's, and lack a thin layer's confinement, though a monolayer's are those of the lone sheet. A crystal's have r²SCAN's shift from spin–orbit coupling, which nothing else has, and a glass's lie in the tails of its bands. Against 10 measured activation energies of H₂'s reaction with dangling bonds and of the H's loss, with zero-point terms, HSE06 was 0.35 eV off on average (16% of their size). That missed our marks, but beat predicting no change between like cases. The others' mean misses were: HISS 0.36 eV (17%), r²SCAN 0.39 eV (18%). At the Si and Ge of a channel, its barriers counted from H₂ in the gas were on average 0.33 eV too low (21%), and its energies to free an H atom 0.48 eV too high (18%). Some of the measured barriers count from H₂ dissolved in the oxide, which could move that first error by 0.1 eV (6%) either way. Those are all in Si, SiGe, SiC or SiO₂, and no other material's, passivant's or step's energy was checked. r²SCAN's anharmonic X–H stretches were on average 2.6% from 12 measured ones, some of them on free surfaces. That failed our check, as it did no better between like cases than predicting no change. Against 10 measured levels of dangling bonds at Si and SiC under SiO₂, HSE06 was 0.58 eV off on average (28% of the gap). That failed our check, as it did no better between like cases than predicting no change. On Si its +1/0 levels were on average 0.31 eV too low (28%), and its 0/−1 levels 0.13 eV too high (12%). On SiC those of a C adatom over a second-layer C, which may not be the measured centre, were 2.01 eV too high (62%). Against 46 measured levels of main-group defects in bulk crystals, placed in the middle of such stacks' channels, HSE06 gave a value for 43, and was 0.13 eV off on average (7% of the gap). That missed our marks, but beat predicting no change between like cases. Against 24 measured levels of transition metals placed likewise, HSE06 was 0.18 eV off on average (13% of the gap). That passed our check. Against 9 measured levels in insulators, which are less surely assigned, HSE06 gave a value for 7, and was 0.54 eV off on average (8% of the insulator's calculated gap), mostly too low. That missed our marks, but beat predicting no change between like cases. Against 36 measured valence offsets at insulators, HSE06 was 0.73 eV off on average (36% of their size), mostly too low. That missed our marks, but beat predicting no change between like cases. HSE06's isotropic hyperfine couplings were a median of 22% from 9 measured ones. That missed our marks, but beat predicting no change between like cases. For HfO₂/SiO₂ on Si₀.₇₅Ge₀.₂₅(001), the HSE06 barrier for holes from amorphous HfO₂ into amorphous SiO₂, as a mean over its interfaces, is 0.54 eV (53%) under the median of 2 laboratories' measurements. "], "members": [{"member": "a dangling bond on Si, backed by two Ge and one Si, at H116, 0.6 Å into the Si₀.₇₅Ge₀.₂₅ from interface 4, the lower (001) face of Si₀.₇₅Ge₀.₂₅ under SiO₂", "HSE06": 0.63, "HISS": 0.88, "TASK": 0.51, "r²SCAN": 0.33}, {"member": "a dangling bond on Si, backed by two Si and one Ge, at H104, 0.5 Å into the Si₀.₇₅Ge₀.₂₅ from interface 1, the upper (001) face of Si₀.₇₅Ge₀.₂₅ under SiO₂", "HSE06": 0.73, "HISS": 0.95, "TASK": 0.57, "r²SCAN": 0.42}], "agreement": {"margin": 0.05, "HISS against HSE06": {"on_each_member's_sign": {"agree": 2, "disagree": 0}, "on_each_pair's_order": {"agree": 1, "disagree": 0}, "mean_difference": 0.235, "mean_absolute_difference_as_percent_of_the_mean_size": 34.6, "mean_absolute_difference_in_changes_between_members_as_percent_of_their_mean_size": 30.0}, "TASK against HSE06": {"on_each_member's_sign": {"agree": 2, "disagree": 0}, "on_each_pair's_order": {"agree": 1, "disagree": 0}, "mean_difference": -0.14, "mean_absolute_difference_as_percent_of_the_mean_size": 20.6, "mean_absolute_difference_in_changes_between_members_as_percent_of_their_mean_size": 40.0}, "r²SCAN against HSE06": {"on_each_member's_sign": {"agree": 2, "disagree": 0}, "on_each_pair's_order": {"agree": 1, "disagree": 0}, "mean_difference": -0.305, "mean_absolute_difference_as_percent_of_the_mean_size": 44.9, "mean_absolute_difference_in_changes_between_members_as_percent_of_their_mean_size": 10.0}}}]}